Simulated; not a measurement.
{"formula": "C3H8AgN5S3", "space_group": "C2/c", "property": "Bader charges", "method": {"name": "r²SCAN+rVV10, with Bader's analysis of the density", "program": "our DFT code", "known_error": "In our tests on over 100 crystals, our DFT code's and VASP's mean charges of an element differed by 0.01 e in the median, and by about 0.3 e at most, in perchlorates, where our DFT code's match a calculation with all the electrons."}, "notes": ["Sites are numbered by element in the order of the structure's list, and are given only where an element's atoms differ by 0.05 e or more.", "A Bader charge is not an oxidation state: in a salt it's usually smaller, and in an alloy it also counts how the atoms share the space.", "Our own script averages the atoms' charges, and gives any maximum of the density on a bond between two like atoms of a non-metal or metalloid to those atoms.", "The remaining notes are on the crystal's structure and ground state.", "r²SCAN+rVV10 puts Cu's and Ag's filled d levels too high, so such a compound's gap is typically 0.6 to 1.1 eV too narrow, and can close."], "values": {"mean_charges_e": {"Ag": 0.4, "C": 0.88, "N": -1.32, "H": 0.47, "S": -0.07}, "charges_of_unlike_sites_e": {"C1": 1.08, "C2": 1.0, "C3": 0.54, "N1": -1.31, "N2": -1.29, "N3": -1.31, "N4": -1.31, "N5": -1.38, "S1": -0.19, "S2": -0.13, "S3": 0.11}, "mean_basin_volumes_Å3": {"Ag": 21.7, "C": 7.8, "N": 17.3, "H": 3.0, "S": 26.1}}, "structure": {"cell": {"a": 10.991, "b": 13.779, "c": 13.405, "beta": 111.77}, "sites": [["Ag", "8f", 0.0151, 0.0405, 0.1065], ["C", "8f", 0.0025, 0.2105, 0.6242], ["C", "8f", 0.0377, 0.2867, 0.1447], ["C", "8f", 0.1937, 0.4962, 0.4849], ["N", "8f", 0.0386, 0.3029, 0.6327], ["N", "8f", 0.0918, 0.2755, 0.3978], ["N", "8f", 0.0862, 0.3754, 0.1718], ["N", "8f", 0.1173, 0.1881, 0.8822], ["N", "8f", 0.132, 0.4764, 0.8977], ["H", "8f", 0.0243, 0.358, 0.8689], ["H", "8f", 0.0261, 0.434, 0.1598], ["H", "8f", 0.1295, 0.3207, 0.6369], ["H", "8f", 0.1289, 0.2075, 0.4123], ["H", "8f", 0.1419, 0.1173, 0.8818], ["H", "8f", 0.1525, 0.3293, 0.3936], ["H", "8f", 0.1807, 0.239, 0.8747], ["H", "8f", 0.1836, 0.3839, 0.2125], ["S", "8f", 0.1132, 0.1222, 0.6215], ["S", "8f", 0.1431, 0.1903, 0.1641], ["S", "8f", 0.2228, 0.0448, 0.3935]], "relaxed_in": "r²SCAN+rVV10", "starting_structure": "a measured one from the Crystallography Open Database"}, "ground_state": {"method": "r²SCAN+rVV10", "program": "our DFT code", "energy_above_hull_meV_per_atom": 57, "magnetic_order": "none"}, "run_times": {"this_property": ["Our DFT code, r²SCAN+rVV10 single point with Bader charges (80 atoms, 45 k-points): 65 s on 16 vCPUs (Intel Xeon)."]}}